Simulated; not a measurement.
{"formula": "Hf3CuSi3", "space_group": "C2/m", "property": "electric field gradients and quadrupole couplings", "method": {"name": "r²SCAN", "program": "dft", "known_error": "In our tests on 74 crystals, 83 quadrupole couplings of various elements lay typically 10% from the measured ones, and within 25% four times in five, though small ones can be far off."}, "notes": ["The gradients are for atoms at rest. Vzz is the tensor's principal value of largest size. A coupling is the size of eQVzz/h, for the isotope's tabulated quadrupole moment Q (Stone, IAEA, INDC(NDS)-0833, 2021). A site's number counts its element's sites in the structure's order.", "Spin–orbit coupling is left out, which can move the gradients at and beside Hf. In our tests it moved some heavy elements' by next to nothing, and Bi's in Bi₂Se₃ by over half."], "caution": "Some of these results are doubtful; see the notes after them.", "structure": {"cell": {"a": 9.855, "b": 3.778, "c": 12.872, "beta": 109.85}, "sites": [["Hf", "4i", 0.0146, 0, 0.3762], ["Hf", "4i", 0.1109, 0, 0.9228], ["Hf", "4i", 0.2479, 0, 0.2268], ["Cu", "4i", 0.268, 0, 0.6081], ["Si", "4i", 0.3677, 0, 0.4558], ["Si", "4i", 0.3862, 0, 0.9237], ["Si", "4i", 0.4717, 0, 0.7704]], "relaxed_in": "r²SCAN", "starting_structure": "a calculated one from the Alexandria database"}, "values": {"sites": {"Hf1": {"Vzz_1e21_V_per_m2": -7.86, "asymmetry": 0.07, "isotope": "177Hf", "quadrupole_coupling_size_MHz": 641, "highest_NQR_line_MHz": 137}, "Hf2": {"Vzz_1e21_V_per_m2": 3.96, "asymmetry": 0.29, "isotope": "177Hf", "quadrupole_coupling_size_MHz": 322, "highest_NQR_line_MHz": 68.5}, "Hf3": {"Vzz_1e21_V_per_m2": -4.54, "asymmetry": 0.61, "isotope": "177Hf", "quadrupole_coupling_size_MHz": 370, "highest_NQR_line_MHz": 76.2}, "Cu": {"Vzz_1e21_V_per_m2": 2.32, "asymmetry": 0.91, "Vzz_axis": "at 64° to its shortest bond (to Si)", "isotope": "63Cu", "quadrupole_coupling_size_MHz": 12.3, "highest_NQR_line_MHz": 6.97}, "Si1": {"Vzz_1e21_V_per_m2": 3.35, "asymmetry": 0.13}, "Si2": {"Vzz_1e21_V_per_m2": -1.56, "asymmetry": 0.23}, "Si3": {"Vzz_1e21_V_per_m2": 1.86, "asymmetry": 0.54}}}, "ground_state": {"method": "r²SCAN", "program": "dft", "energy_above_hull_meV_per_atom": 9, "magnetic_order": "none"}, "notes_on_the_results": {"notes": ["By Löwdin's projections, Cu's d orbitals hold 9.64 electrons, and dxy + dx²−y² − (dxz + dyz)/2 − dz² is 0.00, with z along the axis of Vzz. These counts move charge from anions to cations, so they compare only between sites with like neighbours, and to about 0.03 electron. A positive imbalance makes Vzz more positive, but uneven p orbitals, which aren't counted, often outweigh it.", "At Hf1, Hf2, Hf3, Si1, Si2 and Si3, a coarser mesh of k-points may change the gradient by up to a quarter, or by 0.04 × 10²¹ V/m² where it is small.", "Where the asymmetry is near 1, Vzz's sign and axis say little."]}, "run_times": {"this_property": ["r²SCAN single point with electric field gradients, 2 runs (14 atoms): 17 s (432 k-points) and 34 s (864 k-points) on 16 vCPUs (AMD EPYC).", "r²SCAN single point (14 atoms, 432 k-points): 31 s on 16 vCPUs (AMD EPYC).", "Together these used 22 vCPU-minutes."]}}